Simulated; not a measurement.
{"formula": "La4Co3O10", "space_group": "Fmm2", "property": "relaxed structure and formation energy", "method": {"name": "r²SCAN+U (U = 2.3 eV on Co)", "program": "dft", "known_error": "On oxides and halides with a U in our tests, it missed measured formation enthalpies by 0.03 eV per atom and volumes by 1% on average. Its competing phases and elements may have used any of our builds. Put on one zero, their energies agreed within 0.13 meV per atom in nine of ten, but about one magnetic run in fifty ended in another state."}, "notes": ["A learned potential took the relaxation's first steps, and DFT finished it. No distortion of lower symmetry was looked for, except any that an order of spins or orbitals brings, so the crystal may be unstable against one.", "The hull is built from a list of measured and predicted phases of these elements, in the same method. Most of those were relaxed by a learned potential and then loosely by DFT, which in a few left the potential's cell as it was.", "The energies of the metals with a U, and of O₂, F₂ and Cl₂, each have a shift that is fitted to measured formation enthalpies.", "The states at the Fermi level are averaged over about 0.1 eV.", "A label such as La1 counts that element's sites, in the structure's order.", "The formation energy is relative to double hcp La, Co's fitted energy and O₂'s fitted energy.", "r²SCAN+U can choose the wrong magnetic order, or give one to a crystal that really has none.", "With a U, an order of the d orbitals can distort a crystal far more than it really does."], "caution": "Some of these results are doubtful; see the notes after them.", "structure": {"cell": {"a": 5.406, "b": 28.366, "c": 5.425}, "sites": [["La", "8c", 0, 0.066, 0], ["La", "8c", 0, 0.1989, 0.0137], ["Co", "4a", 0, 0, 0.5032], ["Co", "8c", 0, 0.1386, 0.5064], ["O", "8c", 0, 0.0665, 0.5028], ["O", "8c", 0, 0.2176, 0.5023], ["O", "8d", 0.2492, 0, 0.754], ["O", "16e", 0.2478, 0.1394, 0.759]], "relaxed_in": "r²SCAN+U (U = 2.3 eV on Co)", "before_relaxation": {"source": "a calculated one from the Materials Project", "space_group": "I4/mmm", "cell": {"a": 3.877, "c": 28.291}, "sites": [["La", "4e", 0, 0, 0.3013], ["La", "4e", 0, 0, 0.4331], ["Co", "2a", 0, 0, 0], ["Co", "4e", 0, 0, 0.1404], ["O", "4c", 0, 0.5, 0], ["O", "4e", 0, 0, 0.0682], ["O", "4e", 0, 0, 0.2191], ["O", "8g", 0, 0.5, 0.1404]]}}, "values": {"formation_energy_eV_per_atom": -2.734, "energy_above_hull_meV_per_atom": 24, "band_gap_eV": 0.0, "states_at_fermi_level_per_eV_per_atom": 0.06, "unenhanced_sommerfeld_coefficient_mJ_per_K2_per_mol_of_atoms": 0.14, "density_g_per_cm3": 7.12, "volume_Å3_per_atom": 12.23, "magnetic_order": "ferromagnetic", "kind_of_order_is_decided_in_this_method": true, "net_moment_μB_per_formula_unit": 5.0, "dimensions_of_bonding": 3, "is_polar": true, "nearest_neighbours_Å": {"Co–O": 1.89, "La–O": 2.37}, "neighbours": {"La1": "12 O at 2.66 to 2.86 Å [LaO₁₂ cuboctahedron]", "La2": "9 O at 2.37 to 2.82 Å", "Co1": "6 O (2 at 1.89 and 4 at 1.91 Å) [CoO₆ octahedron]", "Co2": "6 O at 1.91 to 2.24 Å [CoO₆ octahedron, uneven bonds]", "O1, O3 and O4": "2 Co at 1.89 to 2.05 Å (178 to 180° apart) and 4 La at 2.55 to 2.86 Å", "O2": "1 Co at 2.24 Å and 5 La (1 at 2.37 and 4 at 2.70 to 2.82 Å)"}, "shortest_distances_of_other_pairs_Å": {"La–Co": 3.17, "La–La": 3.74, "Co–Co": 3.83}, "lowest_mixture_of_other_formulas": [{"formula": "La2O3", "space_group": "P-3m1", "share_of_atoms": 0.588, "formation_energy_eV_per_atom": -3.771, "structure_is_from": "the Materials Project"}, {"formula": "Co3O4", "space_group": "Fd-3m", "share_of_atoms": 0.412, "formation_energy_eV_per_atom": -1.309, "structure_is_from": "the Materials Project"}], "energy_above_that_mixture_meV_per_atom": 24}, "notes_on_the_results": {"notes": ["The crystal's relaxation began in space group I4/mmm with 17 atoms in the primitive cell, and didn't keep that symmetry.", "Through its 12 O, La1 shares faces with 6 La and 8 Co, and corners with 12 La. Through its 9 O, La2 shares faces with 5 La and 4 Co, edges with 4 La, and corners with 8 La and 1 Co. Through its 6 O, Co1 shares faces with 8 La, and corners with 6 Co (Co–O–Co 179 to 180°). Through its 6 O, Co2 shares faces with 8 La, and corners with 1 La and 5 Co (Co–O–Co 178 to 179°).", "Another structure of this formula, one from the Materials Project in space group P2_1/c, lies 14 meV per atom below the crystal. That structure has a formation energy of −2.748 eV per atom and 12.5 Å³ per atom, and is listed with 68 atoms in its primitive cell. On its own mesh of k-points, that structure's gap is zero in r²SCAN+U (a full calculation may find another magnetic order, and a gap that differs by about 1 eV). The Materials Project or the COD lists a sample in that space group.", "Occupations of the d shells' natural orbitals, out of 1 for each spin, with U = 2.3 eV on Co: Co1, majority 0.99 × 3, 0.42, 0.28 and minority 0.99 × 3, 0.31, 0.26; Co2, majority 1.00, 0.99 × 2, 0.97, 0.82 and minority 0.99 × 2, 0.21, 0.15, 0.09.", "The electrons with a U may settle in several states, and this is the lowest that a search found in this cell. The orbitals with a U have less symmetry than the starting structure, and the atoms were free to follow.", "The crystal comes out as a metal with its U, which suits insulators: a U favours moments, and an order of charges or orbitals that would open a gap can be missed."]}, "run_times": {"relaxation_and_ground_state": ["The learned potential PET-OMat, first guess at the structure, which DFT may not use (17 atoms): 9 s on 4 vCPUs (Intel Xeon).", "r²SCAN+U single point, 10 runs (17 atoms): from 20 s (25 k-points, spin-polarised, light settings) to 95 s (60 k-points, spin-polarised) on 4 vCPUs, summing to 6.2 min.", "r²SCAN+U single point, 24 runs (spin-polarised, light settings): from 16 s (17 atoms, 96 k-points) to 2.0 min (34 atoms, 42 k-points) on 16 vCPUs, summing to 17 min.", "r²SCAN+U search for the lowest filling of the orbitals, 4 runs (17 atoms, spin-polarised, light settings): from 61 s to 13 min (both of those: 15 k-points) on 4 vCPUs (Intel Xeon), summing to 29 min.", "r²SCAN+U relaxation, 9 runs: from 45 s (17 atoms, 200 k-points, 9 steps) to 12 min (34 atoms, 96 k-points, spin-polarised, 10 steps) on 16 vCPUs (Intel Xeon), summing to 35 min.", "r²SCAN+U single point with band energies, 2 runs (17 atoms, 486 k-points, spin-polarised): 84 s (bands at 20 k-points) and 2.6 min (bands at 342 k-points) on 16 vCPUs (Intel Xeon).", "Together these used 17 vCPU-hours."]}}